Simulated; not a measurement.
{"formula": "K3(B12H12)I", "space_group": "R-3m", "property": "Seebeck coefficient against doping and temperature", "of": {"carriers": "holes"}, "method": {"name": "Boltzmann equation at a constant relaxation time, on r²SCAN's bands with spin–orbit coupling", "program": "The DFT code and BoltzTraP2 26.3.1", "known_error": "In our only tests with gaps over 1 eV in r²SCAN, on three oxides and TiCoSb, whose gaps reach 2.2 eV, it fell short of all 14 measured coefficients, typically by a third."}, "notes": ["BoltzTraP2 interpolated the bands from 76 k-points that symmetry leaves distinct, and misses further points near the edges by about 1 meV.", "Each mass is that of one parabolic band with as many holes and the same conductivity or Seebeck coefficient.", "The values without an axis are for grains of all orientations side by side.", "While one sign of carrier conducts, the coefficient depends on how the relaxation time changes with energy, and not on its length. The second set of values has scattering in proportion to the density of states, which in doped crystals missed measurements by more, nearly always falling short, and sometimes had the wrong sign.", "The highest power factor is sought among the dopings of 10¹⁷ to 10²¹ per cm³ that give the coefficient the carriers' own sign, and leave the Fermi level within 0.5 eV of the gap.", "Doping only moves the Fermi level in the static crystal's bands, which is crude at 10²¹ per cm³. Phonon drag and polarons are left out, and whether the crystal can be so doped or so heated isn't calculated.", "The remaining notes are on the crystal's structure and ground state.", "The gap in r²SCAN is typically 20 to 30% too narrow, by our tests.", "With spin–orbit coupling a gap in r²SCAN is usually too narrow, so it needn't be nearer the real one than the gap without."], "structure": {"cell": {"a": 10.193, "c": 11.193}, "sites": [["K", "9d", 0.5, 0, 0.5], ["B", "18h", 0.0579, 0.9421, 0.3801], ["B", "18h", 0.0939, 0.9061, 0.5285], ["H", "18h", 0.0989, 0.9011, 0.2951], ["H", "18h", 0.1605, 0.8395, 0.55], ["I", "3a", 0, 0, 0]], "relaxed_in": "r²SCAN", "starting_structure": "a measured one from the Crystallography Open Database"}, "values": {"net_doping_per_cm3": [1e+18, 1e+19, 1e+20, 1e+21], "seebeck_coefficient_microvolt_per_K": {"300 K": [703, 505, 307, 109], "600 K": [749, 551, 352, 151], "900 K": [773, 575, 376, 174]}, "seebeck_coefficient_with_scattering_by_density_of_states_microvolt_per_K": {"300 K": [663, 465, 270, 89], "600 K": [730, 531, 333, 135], "900 K": [761, 563, 364, 164]}, "seebeck_coefficient_by_axis_microvolt_per_K": {"a": {"300 K": [696, 498, 300, 103], "600 K": [745, 547, 348, 147], "900 K": [771, 573, 374, 173]}, "c": {"300 K": [731, 532, 333, 126], "600 K": [763, 564, 365, 161], "900 K": [779, 581, 382, 178]}}, "conductivity_over_relaxation_time_1e18_per_ohm_m_s": {"300 K": [0.0081, 0.08, 0.79, 6.4], "600 K": [0.0049, 0.049, 0.48, 4.1], "900 K": [0.0034, 0.034, 0.33, 2.9]}, "conductivity_over_relaxation_time_by_axis_1e18_per_ohm_m_s": {"a": {"300 K": [0.0097, 0.096, 0.94, 7.3], "600 K": [0.0056, 0.056, 0.55, 4.6], "900 K": [0.0038, 0.038, 0.38, 3.3]}, "c": {"300 K": [0.0049, 0.049, 0.48, 4.5], "600 K": [0.0035, 0.035, 0.34, 3.1], "900 K": [0.0025, 0.025, 0.25, 2.2]}}, "fermi_level_below_the_valence_band_top_eV": {"300 K": [-0.16, -0.1, -0.04, 0.04], "600 K": [-0.37, -0.25, -0.13, 0.0], "900 K": [-0.6, -0.42, -0.24, -0.05]}, "conductivity_mass_in_electron_masses": {"300 K": [3.5, 3.5, 3.6, 4.4], "600 K": [5.8, 5.8, 5.9, 6.9], "900 K": [8.3, 8.4, 8.5, 9.7]}, "seebeck_mass_in_electron_masses": {"300 K": [5.1, 5.1, 5.0, 4.0], "600 K": [3.6, 3.6, 3.6, 3.1], "900 K": [2.9, 2.9, 2.9, 2.5]}, "highest_power_factor_over_relaxation_time_1e10_W_per_m_K2_s": {"300 K": 10, "600 K": 10, "900 K": 9.1}, "doping_at_that_power_factor_per_cm3": {"300 K": 4e+20, "600 K": 6e+20, "900 K": 8e+20}, "seebeck_coefficient_at_that_power_factor_microvolt_per_K": {"300 K": 189, "600 K": 198, "900 K": 198}, "gap_of_these_bands_eV": 5.08}, "ground_state": {"method": "r²SCAN", "program": "dft", "energy_above_hull_meV_per_atom": 6, "magnetic_order": "none"}, "notes_on_the_results": {"notes": ["The bands have a gap of 5.08 eV, against a gap of 5.30 eV without spin–orbit coupling.", "Within 0.3 eV of their top, the valence bands have maxima at the zone-boundary point k = (0.5, 0, 0.5) (3 valleys) and at Γ (one valley, 0.15 eV lower). Here k is in the reciprocal axes of the conventional cell. Valleys with a barrier of under 15 meV between them count as one."]}, "run_times": {"this_property": ["r²SCAN+SOC single point with band energies, 3 runs (28 atoms, 32 k-points): from 19 s (bands at 23 k-points) to 38 s (bands at 63 k-points) on 16 vCPUs (Intel Xeon), summing to 79 s.", "BoltzTraP2, band interpolation and Boltzmann transport (28 atoms, 13 bands, 76 irreducible k-points): 3 s on 4 vCPUs (AMD EPYC).", "BoltzTraP2, band interpolation and search for valleys (28 atoms, 13 bands, 76 irreducible k-points): 2 s on 4 vCPUs (AMD EPYC).", "Together these used 21 vCPU-minutes."]}}